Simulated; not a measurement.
{"formula": "GaN", "space_group": "P6_3mc", "property": "electric field gradients and quadrupole couplings", "method": {"name": "r²SCAN", "program": "dft", "known_error": "In our tests on 74 crystals, 83 quadrupole couplings of various elements lay typically 10% from the measured ones, and within 25% four times in five, though small ones can be far off."}, "notes": ["The gradients are for atoms at rest. Vzz is the tensor's principal value of largest size. A coupling is the size of eQVzz/h, for the isotope's tabulated quadrupole moment Q (Stone, IAEA, INDC(NDS)-0833, 2021).", "The remaining notes are on the crystal's structure and ground state.", "The gap in r²SCAN is typically 20 to 30% too narrow, by our tests."], "structure": {"cell": {"a": 3.183, "c": 5.183}, "sites": [["Ga", "2b", "1/3", "2/3", 0], ["N", "2b", "1/3", "2/3", 0.3769]], "relaxed_in": "r²SCAN", "starting_structure": "a calculated one from the Materials Project"}, "values": {"sites": {"Ga": {"Vzz_1e21_V_per_m2": 0.54, "asymmetry": 0.0, "Vzz_axis": "along c (towards a neighbouring N)", "isotope": "69Ga", "quadrupole_coupling_size_MHz": 2.22, "highest_NQR_line_MHz": 1.11}, "N": {"Vzz_1e21_V_per_m2": 0.081, "asymmetry": 0.0, "isotope": "14N", "quadrupole_coupling_size_MHz": 0.04, "highest_NQR_line_MHz": 0.03}}}, "measured": ["The measured quadrupole coupling of its Ga atoms is 2.8 MHz, for ⁶⁹Ga, by nuclear magnetic resonance, on a polycrystal (Han et al., The Journal of Chemical Physics, 1988).", "The measured quadrupole coupling of its N atoms is 0.0241 MHz, for ¹⁴N, at 296 K, on a film (quoted by Yesinowski et al., Physical Review B, 2017)."], "ground_state": {"method": "r²SCAN", "program": "dft", "energy_above_hull_meV_per_atom": 0, "magnetic_order": "none"}, "notes_on_the_results": {"notes": ["By Löwdin's projections, Ga's p orbital along the axis of Vzz holds 0.47 electrons, and the two across it 0.48 each on average. These counts move charge from anions to cations, so they compare only between sites with like neighbours, and to about 0.03 electron. So small an imbalance says little about the gradient."]}, "run_times": {"this_property": ["r²SCAN single point with electric field gradients (4 atoms, 1,008 k-points): 2 s on 4 vCPUs (AMD EPYC).", "r²SCAN single point (4 atoms, 1,008 k-points): 2 s on 4 vCPUs (AMD EPYC).", "Together these used 16 vCPU-seconds."]}}